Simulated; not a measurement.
{"formula": "VO2F", "space_group": "Cc", "property": "effective masses", "method": {"name": "r²SCAN without spin–orbit coupling or phonons, as the bare bands' conductivity masses, averaged over each edge's carriers at 300 K", "program": "The DFT code and BoltzTraP2 26.3.1", "known_error": "We have no test on bands as narrow as its holes', whose masses depend strongly on the functional, and whose real carriers often hop as small polarons, while in our tests the electrons' masses of 12 semiconductors were 8% off HSE06's."}, "notes": ["A carrier's mass is the harmonic mean over directions.", "The distance to the next band is the least at one k-point, among the states within 0.1 eV of the edge.", "Values are capped at 50 mₑ. A heavier mass is only rough, and the interpolation's noise can make it far too light.", "Coordinates of k are in the reciprocal axes of the conventional cell.", "The remaining notes are on the crystal's structure and ground state.", "In our tests on thirteen oxides of pentavalent V, the gap in r²SCAN was from 13% narrower than the measured one to 30% wider, and more often wider."], "caution": "The crystal's structure or ground state is in some doubt; see the notes after the results.", "values": {"electron_mass_mₑ": 3.0, "electron_masses_by_direction_mₑ": {"normal to the bc plane": 1.2, "along b": 4.8, "along c": "over 50"}, "electron_density_of_states_mass_mₑ": 9.6, "effective_density_of_conduction_states_at_300_K_per_cm3": 7.5e+20, "conduction_bottom_at": "near k = (1, 0.13, 0)", "distance_to_the_next_conduction_band_eV": 0.04, "hole_mass_mₑ": 7.9, "hole_masses_by_direction_mₑ": {"along c": 3.6, "along b": 11, "normal to the bc plane": "over 50"}, "hole_density_of_states_mass_mₑ": 9.4, "effective_density_of_valence_states_at_300_K_per_cm3": 7.2e+20, "valence_top_at": "zone-boundary point k = (1, 0, 0)", "distance_to_the_next_valence_band_eV": 0.17}, "structure": {"cell": {"a": 17.428, "b": 5.133, "c": 7.384, "beta": 115.52}, "sites": [["V", "4a", 0, 0.0055, 0], ["V", "4a", 0.1668, 0.4562, 0.1582], ["V", "4a", 0.3336, 0.0397, 0.8312], ["O", "4a", 0.0091, 0.0838, 0.2179], ["O", "4a", 0.0957, 0.2394, 0.0161], ["O", "4a", 0.1716, 0.4098, 0.3778], ["O", "4a", 0.2543, 0.244, 0.7541], ["O", "4a", 0.3416, 0.0632, 0.5482], ["O", "4a", 0.422, 0.2781, 0.9224], ["F", "4a", 0.089, 0.2559, 0.5936], ["F", "4a", 0.2644, 0.2666, 0.185], ["F", "4a", 0.4322, 0.2272, 0.3511]], "relaxed_in": "r²SCAN", "starting_structure": "a calculated one from the Materials Project"}, "ground_state": {"method": "r²SCAN", "program": "dft", "energy_above_hull_meV_per_atom": 32, "magnetic_order": "none"}, "notes_on_the_results": {"notes": ["Electrons, whose edge lies at a point near k = (1, 0.13, 0): 1.24 mₑ normal to the bc plane, 4.78 along b and 270 along c, with a harmonic mean of 2.95. Their density-of-states mass, with all bands and valleys, is 9.61 mₑ. At the edge's own wavevector, the next band lies 0.28 eV higher. Among the states within 0.1 eV of the edge, that vertical distance falls to about 0.04 eV.", "Holes, whose edge lies at the zone-boundary point k = (1, 0, 0): 3.58 mₑ along c, 10.7 along b and 220 normal to the bc plane, with a harmonic mean of 7.95. Their density-of-states mass, with all bands and valleys, is 9.38 mₑ. At the edge's own wavevector, the next band lies 0.45 eV lower. Among the states within 0.1 eV of the edge, that vertical distance falls to about 0.17 eV.", "The remaining notes are on the crystal's structure and ground state.", "Another structure of this formula, one from the Materials Project in space group Cc too but with its atoms arranged differently, lies 29 meV per atom below the crystal."]}, "run_times": {"this_property": ["r²SCAN single point with band energies, 6 runs (24 atoms, 36 k-points): from 13 s (bands at 58 k-points) to 60 s (bands at 320 k-points) on 16 vCPUs (Intel Xeon), summing to 3.6 min.", "r²SCAN single point with band energies (24 atoms, 36 k-points, bands at 1 k-point): 18 s on 4 vCPUs (Intel Xeon).", "BoltzTraP2, band interpolation and Boltzmann transport (24 atoms, 7 bands, 685 irreducible k-points): 23 s on 4 vCPUs (AMD EPYC).", "Together these used 60 vCPU-minutes."]}}